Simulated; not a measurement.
{"formula": "Cd2P6O17", "space_group": "P2_1/c", "property": "effective masses", "method": {"name": "r²SCAN without spin–orbit coupling or phonons, as the bare bands' conductivity masses, averaged over each edge's carriers at 300 K", "program": "The DFT code and BoltzTraP2 26.3.1", "known_error": "We have no test on bands as narrow as its holes', whose masses depend strongly on the functional, and whose real carriers often hop as small polarons, while in our tests the electrons' masses of 12 semiconductors were 8% off HSE06's."}, "notes": ["A carrier's mass is the harmonic mean over directions.", "The distance to the next band is the least at one k-point, among the states within 0.1 eV of the edge.", "Values are capped at 50 mₑ. A heavier mass is only rough, and the interpolation's noise can make it far too light.", "Coordinates of k are in the reciprocal axes of the conventional cell.", "The remaining notes are on the crystal's structure and ground state.", "The gap in r²SCAN is typically 20 to 30% too narrow, by our tests."], "values": {"electron_mass_mₑ": 0.56, "electron_masses_by_direction_mₑ": {"at 10° from the normal to the ab plane": 0.51, "along b": 0.56, "at 10° from a": 0.6}, "electron_density_of_states_mass_mₑ": 0.55, "effective_density_of_conduction_states_at_300_K_per_cm3": 1e+19, "conduction_bottom_at": "Γ", "distance_to_the_next_conduction_band_eV": 0.23, "hole_mass_mₑ": 5.8, "hole_masses_by_direction_mₑ": {"normal to the ab plane": 2.3, "along a": 13, "along b": "over 50"}, "hole_density_of_states_mass_mₑ": 7.6, "effective_density_of_valence_states_at_300_K_per_cm3": 5.2e+20, "valence_top_at": "zone-boundary point k = (0, 0.5, 0.5)", "distance_to_the_next_valence_band_eV": 0.0}, "structure": {"cell": {"a": 5.518, "b": 18.145, "c": 7.64, "beta": 111.66}, "sites": [["Cd", "4e", 0.4042, 0.0722, 0.6421], ["P", "4e", 0.0064, 0.0299, 0.1948], ["P", "4e", 0.2123, 0.6773, 0.0269], ["P", "4e", 0.2354, 0.6689, 0.4216], ["O", "2a", 0, 0, 0], ["O", "4e", 0.0115, 0.1178, 0.1578], ["O", "4e", 0.0136, 0.1275, 0.5345], ["O", "4e", 0.1019, 0.7402, 0.4605], ["O", "4e", 0.2392, 0.5117, 0.279], ["O", "4e", 0.2654, 0.0113, 0.3423], ["O", "4e", 0.3228, 0.6875, 0.2538], ["O", "4e", 0.442, 0.6651, 0.9751], ["O", "4e", 0.4503, 0.6396, 0.5841]], "relaxed_in": "r²SCAN", "starting_structure": "a measured one from the Crystallography Open Database"}, "ground_state": {"method": "r²SCAN", "program": "dft", "energy_above_hull_meV_per_atom": 2, "magnetic_order": "none"}, "notes_on_the_results": {"notes": ["Holes, whose edge lies at the zone-boundary point k = (0, 0.5, 0.5): 2.31 mₑ normal to the ab plane, 12.6 along a and 220 along b, with a harmonic mean of 5.81. Their density-of-states mass, with all bands and valleys, is 7.58 mₑ. Two bands meet at the edge, to within 5 meV."]}, "run_times": {"this_property": ["r²SCAN single point with band energies, 7 runs (50 atoms, 16 k-points): from 11 s (bands at 1 k-point) to 3.3 min (bands at 320 k-points) on 16 vCPUs (AMD EPYC), summing to 10 min.", "BoltzTraP2, band interpolation and Boltzmann transport (50 atoms, 12 bands, 439 irreducible k-points): 16 s on 4 vCPUs (AMD EPYC).", "Together these used 2.8 vCPU-hours."]}}